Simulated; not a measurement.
{"formula": "Bi12GeO20", "space_group": "I23", "property": "surface energy and band edges", "of": {"face": "(1 0 0)", "terminations": ["2 O, with 4 Bi at 0.46 Å beneath it as cut", "2 O, with Bi2O2 at 0.87 Å beneath it as cut"]}, "method": {"name": "r²SCAN on a slab", "program": "dft"}, "notes": ["The cut breaks 13.5 Bi–O (2.22 to 2.64 Å) bonds per nm², for the two new faces together.", "The slab's two sides differ, so its energy and stress are their means, and any pair of numbers is in the order of the terminations.", "The slab is bare and stoichiometric. A learned potential (PET-OMat) chose its cut and starting positions, from which r²SCAN relaxed it, with its middle held.", "The values leave out spin–orbit coupling.", "The remaining notes are on the crystal's structure and ground state.", "With spin–orbit coupling a gap in r²SCAN is usually too narrow, so it needn't be nearer the real one than the gap without."], "caution": "Some of these results are doubtful; see the notes after them.", "values": {"mean_surface_energy_J_per_m2": null, "ionisation_energy_eV": null, "electron_affinity_eV": null}, "structure": {"cell": {"a": 10.191}, "sites": [["Bi", "24f", 0.0165, 0.1762, 0.6813], ["Ge", "2a", 0, 0, 0], ["O", "8c", 0.1004, 0.1004, 0.1004], ["O", "8c", 0.3049, 0.3049, 0.3049], ["O", "24f", 0.0127, 0.3663, 0.2514]], "relaxed_in": "r²SCAN", "starting_structure": "a measured one from the Crystallography Open Database", "slab": {"atoms": 132, "thickness_A": 20.4, "surface_cell": {"a": 10.19, "b": 10.19, "gamma": 90.0}}}, "ground_state": {"method": "r²SCAN", "program": "dft", "energy_above_hull_meV_per_atom": 0, "magnetic_order": "none"}, "notes_on_the_results": {"notes": ["More than 3.5 Å below the face, neighbouring atoms move 0.5 Å against each other as the slab relaxes, so it may no longer be a piece of this crystal. So its figures are unreliable, and none is given as a value.", "The remaining notes are on the crystal's structure and ground state.", "The ground state's band edges weren't searched for again with spin–orbit coupling, so its gap with that may be too wide.", "Without spin–orbit coupling, a wide gap in r²SCAN of an oxide of Bi is typically within about 10% of the measured edge of absorption."], "on_the_method": {"known_error": "None applies, since it gives no value."}}, "run_times": {"this_property": ["The learned potential PET-OMat, first guess at the structure, which DFT may not use (33 atoms): 11 s on 4 vCPUs (AMD EPYC).", "The learned potential PET-OMat, screening and relaxations of candidate slabs, 5 runs: from 9 s (at most 128 atoms) to 9.4 min (at most 200 atoms, 5 faces) on 16 vCPUs, summing to 21 min.", "r²SCAN relaxation in a fixed cell, 8 runs (cell with vacuum): from 33 s (66 atoms, 4 k-points, 7 steps) to 2.7 min (198 atoms, 2 k-points, 7 steps) on 16 vCPUs (AMD EPYC), summing to 13 min.", "r²SCAN single point, 12 runs (cell with vacuum): from 18 s (66 atoms, 4 k-points) to 2.2 min (198 atoms, 4 k-points) on 16 vCPUs, summing to 11 min.", "r²SCAN single point, 3 runs (33 atoms): from 48 s (20 k-points) to 88 s (36 k-points) on 4 vCPUs (AMD EPYC), summing to 3.3 min.", "r²SCAN single point with band energies, 4 runs (cell with vacuum): from 2.0 min (99 atoms, 9 k-points, bands at 13 k-points) to 7.2 min (198 atoms, 4 k-points, bands at 10 k-points) on 16 vCPUs (AMD EPYC), summing to 16 min.", "r²SCAN single point with band energies (33 atoms, 3×3×3 k-mesh, bands at 1 k-point): 21 s on 4 vCPUs (AMD EPYC).", "HSE06 single point with band energies (33 atoms, 3×3×3 k-mesh, bands at 2 k-points): 2.2 min on 16 vCPUs (Intel Xeon).", "HSE06 single point, 2 runs (cell with vacuum): 42 min (99 atoms, 4 k-points) and 66 min (132 atoms, 2 k-points) on 32 vCPUs (Intel Xeon).", "HSE06 single point (66 atoms, 4 k-points, cell with vacuum): 29 min on 16 vCPUs (AMD EPYC).", "Together these used 82 vCPU-hours.", "These runs were for 4 cuts of its faces together."]}}